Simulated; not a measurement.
{"formula": "YCo2", "space_group": "Fd-3m", "property": "surface energy and work function", "of": {"face": "(1 1 0)", "termination": "half a plane of Co, with YCo at 1.27 Å beneath it as cut"}, "method": {"name": "r²SCAN on a slab", "program": "dft", "known_error": "In our r²SCAN tests on four faces of Fe and Ni, work functions were 0.25 to 1.0 eV too low, and Fe's mean surface energy matched measurement; other magnets' are untested."}, "notes": ["The slab was started in the crystal's magnetic order, and no other was tried at the face.", "The surface stress is rough: in our test on one face of a metal, it went from 0.8 to 1.9 N/m with the mesh and the thickness.", "The moments are sizes, for each element's outermost atoms, however deep those lie. Each is within a sphere whose radius is about 0.4 of its atom's shortest bond, so a change in that bond at the face changes the value by that alone.", "The cut leaves half of one plane on each side, and a face that ends in a whole plane can have very different values.", "The cut breaks 38.5 Y–Co (2.97 Å), 16.5 Co–Co (2.54 Å) and 5.5 Y–Y (3.11 Å) bonds per nm², for the two new faces together.", "The slab is bare and stoichiometric. A learned potential (PET-OMat) chose its cut and starting positions, from which r²SCAN relaxed it. A reconstruction may have been missed, and no other thickness was tried.", "The remaining notes are on the crystal's structure and ground state.", "r²SCAN puts the magnetic metals Cr, Fe and Co too low in energy beside many of their compounds, so one that has been made can seem unstable, most of all where that element is among its competing phases.", "r²SCAN can give a metal moments that are too large, or that the real one lacks, and can choose the wrong order."], "values": {"surface_energy_J_per_m2": 1.56, "work_function_eV": 3.53, "tensile_surface_stress_averaged_over_directions_N_per_m": 1.4, "outer_atoms_move_out_from_slab_middle_A": {"Co": -0.33}, "moment_within_spheres_of_topmost_atoms_μB": {"Co": 1.92, "Y": 0.23}, "their_moment_within_spheres_in_the_crystal_μB": {"Co": 1.47, "Y": 0.33}}, "structure": {"origin_choice": 2, "cell": {"a": 7.174}, "sites": [["Y", "8a", 0.125, 0.125, 0.125], ["Co", "16d", 0.5, 0.5, 0.5]], "relaxed_in": "r²SCAN", "starting_structure": "a measured one from the Crystallography Open Database", "slab": {"atoms": 30, "thickness_A": 12.7, "surface_cell": {"a": 5.07, "b": 7.17, "gamma": 90.0}}}, "ground_state": {"method": "r²SCAN", "program": "dft", "energy_above_hull_meV_per_atom": 51, "magnetic_order": "ferromagnetic"}, "notes_on_the_results": {"notes": ["Another cut of this face gives 1.63 J/m², as the mean of its two sides.", "Another cut of this face gives 1.58 J/m², as the mean of its two sides."]}, "run_times": {"this_property": ["The learned potential PET-OMat, first guess at the structure, which DFT may not use (6 atoms): 10 s on 4 vCPUs (AMD EPYC).", "The learned potential PET-OMat, screening and relaxations of candidate slabs, 3 runs (at most 96 atoms): from 30 s (1 face) to 2.9 min (7 faces) on 16 vCPUs (Intel Xeon), summing to 4.5 min.", "r²SCAN relaxation in a fixed cell, 8 runs (spin-polarised, cell with vacuum): from 30 s (18 atoms, 64 k-points, 5 steps) to 7.6 min (60 atoms, 24 k-points, 6 steps) on 16 vCPUs (AMD EPYC), summing to 24 min.", "r²SCAN single point, 12 runs (spin-polarised): from 33 s (18 atoms, 121 k-points, cell with vacuum) to 7.3 min (60 atoms, 44 k-points, cell with vacuum) on 16 vCPUs (AMD EPYC), summing to 29 min.", "r²SCAN single point, 3 runs (6 atoms, spin-polarised): from 76 s (1,936 k-points) to 2.9 min (2,288 k-points) on 4 vCPUs (AMD EPYC), summing to 5.7 min.", "Together these used 16 vCPU-hours.", "These runs were for 8 cuts of its faces together."]}}